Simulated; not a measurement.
{"formula": "CdVO3", "space_group": "Pnma", "property": "refractive index and optical absorption", "method": {"name": "r²SCAN+U by independent particles, moved to HSE06's gap, without excitons, local fields, phonons or spin–orbit coupling", "program": "dft", "known_error": "We have no test on magnets, and in our tests on 54 other crystals with direct gaps over 1.2 eV, it missed the refractive index measured below the gap by 3% on average."}, "notes": ["In a magnet one shift for all transitions is crude, and those within an ion's own shell, which colour many such crystals, are missing.", "The onsets share the error of HSE06's gap. In our tests on seven magnetic oxides of Ti or V, HSE06's gap was 0.9 to 2.2 eV wider than the measured one.", "Coordinates of k are in the reciprocal axes of the conventional cell.", "The remaining notes are on the crystal's structure and ground state.", "r²SCAN+U can choose the wrong magnetic order, or give one to a crystal that really has none.", "A U can give moments to a compound with one d electron that really has none, as it does the metal SrVO₃, and VO₂, whose ions really pair."], "values": {"refractive_index_at_long_wavelengths": 2.04, "electronic_permittivity": 4.17, "refractive_index_at_589_nm": 2.11, "refractive_index_at_589_nm_by_polarisation": {"along a": 2.08, "along b": 2.05, "along c": 2.21}, "birefringence_at_long_wavelengths": 0.151, "birefringence_at_589_nm": 0.163, "abbe_number": 16, "onset_of_direct_absorption_at_1_per_μm_eV": 2.91, "onset_above_band_gap_eV": 0.09, "onset_of_direct_absorption_at_10_per_μm_eV": 3.93, "direct_absorption_at_589_nm_per_μm": 0, "efficiency_of_an_ideal_solar_cell_0.5_μm_thick_by_direct_absorption_percent": 5.4}, "structure": {"cell": {"a": 14.31, "b": 3.574, "c": 5.254}, "sites": [["Cd", "4c", 0.1802, 0.25, 0.127], ["V", "4c", 0.4186, 0.25, 0.0807], ["O", "4c", 0.056, 0.25, 0.4556], ["O", "4c", 0.3071, 0.25, 0.8874], ["O", "4c", 0.3889, 0.25, 0.3878]], "relaxed_in": "r²SCAN+U (U = 1 eV on V)", "starting_structure": "a measured one from the Crystallography Open Database"}, "ground_state": {"method": "r²SCAN+U", "program": "dft", "energy_above_hull_meV_per_atom": 0, "magnetic_order": "ferromagnetic"}, "notes_on_the_results": {"notes": ["Every transition is moved up by 1.41 eV, which makes the least direct gap 2.91 eV, as in HSE06. The band gap in HSE06 is 2.82 eV, and without phonons nothing is absorbed between the two.", "The transition across r²SCAN+U's least direct gap, at the zone-boundary point k = (0, 0.5, 0.5), is weak: its Kane energy 2|p|²/m is 0.09 eV, as a mean over polarisations (0.01 along a, 0.01 along b and 0.26 along c). Several states lie at each end, and the Kane energy is summed over those at one end. The first transition at that point whose mean Kane energy is 1 eV or more lies 2.66 eV higher.", "Some polarisation reaches 1 per μm at 2.91 eV, and at 3.22 eV all of them do, a spread of 0.31 eV. By axis, it is first reached at 3.22 eV along a, 2.93 eV along b and 2.91 eV along c.", "Up to 10 eV, the mean ε₂, smoothed, has 5 peaks, of which the lowest in energy and the most prominent are 0.80 at 3.2 eV, 1.0 at 4.0 eV, 5.3 at 6.5 eV and 5.5 at 8.2 eV.", "Sunlight (AM1.5G) offers 2.9 mA/cm² above the band gap of 2.82 eV, of which a film 500 nm thick on a mirror, with no reflection at its front, absorbs 2.3 by direct transitions. With only the radiative loss of a perfect absorber with that gap, a film's efficiency would be 5.4%."]}, "run_times": {"this_property": ["HSE06 single point with band energies (20 atoms, 24 k-points, bands at 5 k-points, spin-polarised): 66 s on 16 vCPUs (AMD EPYC).", "r²SCAN+U single point with independent-particle optics, 2 runs (20 atoms, 140 k-points, spin-polarised): 36 s (1 k-point for the optics, 49 empty bands) and 9.1 min (79 empty bands) on 16 vCPUs (AMD EPYC).", "Together these used 2.9 vCPU-hours."]}}